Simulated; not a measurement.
{"formula": "Li2Pt(OH)6", "space_group": "P2_1/c", "property": "electric field gradients and quadrupole couplings", "method": {"name": "r²SCAN", "program": "dft", "known_error": "In our tests on 74 crystals, 83 quadrupole couplings of various elements lay typically 10% from the measured ones, and within 25% four times in five, though small ones can be far off."}, "notes": ["The gradients are for atoms at rest. Vzz is the tensor's principal value of largest size. A coupling is the size of eQVzz/h, for the isotope's tabulated quadrupole moment Q (Stone, IAEA, INDC(NDS)-0833, 2021). A site's number counts its element's sites in the structure's order.", "Spin–orbit coupling is left out, which can move the gradients at and beside Pt. In our tests it moved some heavy elements' by next to nothing, and Bi's in Bi₂Se₃ by over half.", "Our tests had no ²H. Where water or a CH₃, NH₃ or NH₄ group turns, a measured coupling is an average, and can be far smaller.", "The remaining notes are on the crystal's structure and ground state.", "In our tests on compounds of Rh, Ir, Pd, Pt or Au with oxygen or a halogen, the gap in r²SCAN was typically 30 to 50% narrower than HSE06's, which may itself be too wide."], "values": {"sites": {"Li": {"Vzz_1e21_V_per_m2": 0.137, "asymmetry": 0.49, "Vzz_axis": "at 72° to its shortest bond (to O)", "isotope": "7Li", "quadrupole_coupling_size_MHz": 0.133, "highest_NQR_line_MHz": 0.069}, "Pt": {"Vzz_1e21_V_per_m2": null}, "O1": {"Vzz_1e21_V_per_m2": -13.3, "asymmetry": 0.74, "isotope": "17O", "quadrupole_coupling_size_MHz": 8.24, "highest_NQR_line_MHz": 2.28}, "O2": {"Vzz_1e21_V_per_m2": -12.4, "asymmetry": 0.75, "isotope": "17O", "quadrupole_coupling_size_MHz": 7.68, "highest_NQR_line_MHz": 2.12}, "O3": {"Vzz_1e21_V_per_m2": -13.2, "asymmetry": 0.7, "isotope": "17O", "quadrupole_coupling_size_MHz": 8.17, "highest_NQR_line_MHz": 2.27}, "H1": {"Vzz_1e21_V_per_m2": 3.86, "asymmetry": 0.09, "isotope": "2H", "quadrupole_coupling_size_MHz": 0.267, "highest_NQR_line_MHz": 0.206}, "H2": {"Vzz_1e21_V_per_m2": 3.43, "asymmetry": 0.08, "isotope": "2H", "quadrupole_coupling_size_MHz": 0.237, "highest_NQR_line_MHz": 0.182}, "H3": {"Vzz_1e21_V_per_m2": 3.48, "asymmetry": 0.11, "isotope": "2H", "quadrupole_coupling_size_MHz": 0.24, "highest_NQR_line_MHz": 0.187}}}, "structure": {"cell": {"a": 5.061, "b": 5.336, "c": 9.85, "beta": 113.94}, "sites": [["Li", "4e", 0.4419, 0.2392, 0.8449], ["Pt", "2a", 0, 0, 0], ["O", "4e", 0.0833, 0.2513, 0.3693], ["O", "4e", 0.2375, 0.736, 0.9534], ["O", "4e", 0.383, 0.0916, 0.1639], ["H", "4e", 0.0657, 0.7391, 0.7313], ["H", "4e", 0.1409, 0.5723, 0.9334], ["H", "4e", 0.492, 0.181, 0.1164]], "relaxed_in": "r²SCAN", "starting_structure": "a guess, made by putting other elements into another crystal's structure, and relaxing or resizing it with learned potentials"}, "ground_state": {"method": "r²SCAN", "program": "dft", "energy_above_hull_meV_per_atom": 0, "magnetic_order": "none"}, "notes_on_the_results": {"notes": ["In 10²¹ V/m², Vzz comes out as +3.7 (asymmetry 0.32) at Pt. That isn't given as a value, since it's what is left of large parts that cancel, on which our codes have disagreed."]}, "run_times": {"this_property": ["r²SCAN single point with electric field gradients (30 atoms, 168 k-points): 11 s on 16 vCPUs (Intel Xeon)."]}}